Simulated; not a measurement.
{"formula": "VCoRuSn", "space_group": "F-43m", "property": "magnetocrystalline anisotropy and orbital moments", "method": {"name": "r²SCAN with spin–orbit coupling, by second variation with a local stand-in for r²SCAN's exchange–correlation kernel in the spins' response", "program": "dft", "known_error": "We haven't tested its orbital moments against measurements."}, "notes": ["Orbital moments are means over a site's atoms, within atomic spheres, in second variation, and positive where parallel to the atom's spin.", "The finest k-mesh has 729 points, with 45 empty bands and a smearing of 0.1 eV.", "The remaining notes are on the crystal's structure and ground state.", "r²SCAN puts the magnetic metals Cr, Fe and Co too low in energy beside many of their compounds, so one that has been made can seem unstable, most of all where that element is among its competing phases.", "r²SCAN can give a metal moments that are too large, or that the real one lacks, and can choose the wrong order."], "values": {"anisotropy_constant_MJ_per_m3": null, "spin_magnetisation_T": 0.41, "orbital_moments_μB": {"spins along a": {"V": -0.008, "Co": 0.043, "Ru": -0.014}}}, "structure": {"cell": {"a": 6.122}, "sites": [["V", "4a", 0, 0, 0], ["Co", "4c", 0.25, 0.25, 0.25], ["Ru", "4d", 0.75, 0.75, 0.75], ["Sn", "4b", 0.5, 0.5, 0.5]], "relaxed_in": "r²SCAN", "starting_structure": "a calculated one from the Alexandria database"}, "ground_state": {"method": "r²SCAN", "program": "dft", "energy_above_hull_meV_per_atom": 31, "magnetic_order": "ferromagnetic"}, "notes_on_the_results": {"notes": ["Spin–orbit coupling is added to the collinear state by second variation. In r²SCAN the spin moments within atomic spheres are V 0.56, Co 1.57 μB.", "The crystal and its order are cubic, so to second order in the coupling no direction is favoured. The fourth-order constant that is left isn't calculated. In a metal it is usually some hundredths of a MJ/m³, but can be much more where an atom has a large orbital moment."]}, "run_times": {"this_property": ["r²SCAN single point with force-theorem magnetic anisotropy (4 atoms, 9×9×9 k-mesh, spin-polarised): 21 s on 4 vCPUs (Intel Xeon)."]}}